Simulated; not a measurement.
{"formula": "LaNiPdP2", "space_group": "P4/nmm", "property": "orbital make-up of the electronic states", "method": {"name": "r²SCAN, with Löwdin's projections of the states", "program": "our DFT code", "known_error": "In our tests on 61 crystals, our DFT code and VASP agreed within 0.05 eV on a centre and 1 point on a share nine times in ten, but another choice of orbitals often changes a share by 10 to 60% of itself, and typically moves a centre by 0.1 eV, or by 0.3 for an early metal's d and 0.7 for a metal's p."}, "notes": ["Our DFT code projects the states on free atoms' orbitals, made orthogonal by Löwdin's method, and our own script averages over energy, so counts and shares are approximate.", "A shell's centre is the mean energy of the middle 80% of its filled states, over all its element's atoms, and its marks are the means around their 10% and 90% points. Its count includes its share of the bonds, so a formally empty shell has one too.", "Energies are from the Fermi level, and states are counted down to −12 eV, or −17 for La 5d and P 3p. A shell may have gaps between its marks, so its centre is a mean and needn't be a level. Weight in a distant band can pull a mark far out, and the centre too.", "Densities of states are of both spins, and are converged to about 5%, except beside narrow peaks and in dips. Those at the Fermi level are averaged over about 0.1 eV, so beside a steep edge they take in its tail.", "The rest of the states lies in shells that aren't named, such as most elements' outer s, or in no orbital, as between the atoms. Most metals' empty p shells aren't projected on, so their neighbours' counts and shares take in part of that weight.", "The d shell of La is wide enough to take in part of the neighbours' states, so its weight in the filled states and at the Fermi level can be too high.", "The f shell of La is empty in the free atom, so its count is mixed in from other states, and its weight in the filled states and at the Fermi level depends much on the projection."], "values": {"filled_shells": {"La 5d": {"electrons_per_atom": 2.3, "centre_eV": null, "lower_mark_eV": null, "upper_mark_eV": -0.7}, "La 4f": {"electrons_per_atom": 0.2, "centre_eV": -2.33, "lower_mark_eV": -6.2, "upper_mark_eV": -0.3}, "Ni 3d": {"electrons_per_atom": 8.8, "centre_eV": -2.67, "lower_mark_eV": -4.6, "upper_mark_eV": -1.4}, "Pd 4d": {"electrons_per_atom": 9.2, "centre_eV": -3.46, "lower_mark_eV": -5.4, "upper_mark_eV": -1.3}, "P 3p": {"electrons_per_atom": 3.6, "centre_eV": -4.11, "lower_mark_eV": -6.3, "upper_mark_eV": -1.0}}, "states_at_the_fermi_level_per_eV_per_atom": 0.36, "mean_states_per_eV_per_atom_in_ranges_from_the_fermi_level": {"−1.5 to 0 eV": 0.52, "−0.3 to 0 eV": 0.38, "0 to 0.3 eV": 0.41, "0 to 1.5 eV": 0.34}, "shares_at_the_fermi_level_percent": {"P 3p": 34, "Pd 4d": 22, "Ni 3d": 18, "La 5d": 14, "La 4f": 4, "the rest": 7}, "states_at_the_fermi_level_per_eV_per_atom_of_its_element": {"La 5d": 0.25, "La 4f": 0.08, "Ni 3d": 0.32, "Pd 4d": 0.4, "P 3p": 0.3}}, "structure": {"origin_choice": 2, "cell": {"a": 4.209, "c": 9.367}, "sites": [["La", "2c", 0.25, 0.25, 0.2608], ["Ni", "2c", 0.25, 0.25, 0.6042], ["Pd", "2a", 0.75, 0.25, 0], ["P", "2b", 0.75, 0.25, 0.5], ["P", "2c", 0.25, 0.25, 0.8529]], "relaxed_in": "r²SCAN", "starting_structure": "a calculated one from the Open Quantum Materials Database"}, "ground_state": {"method": "r²SCAN", "program": "our DFT code", "energy_above_hull_meV_per_atom": 0, "magnetic_order": "none"}, "notes_on_the_results": {"notes": ["Part of La 5d lies far down, among the s bands, which pull its lower mark down to −10.0 eV, and can pull its centre too, which comes out at −3.55 eV, so neither is given as a value.", "Within 1.5 eV of the Fermi level the density of states, per eV and atom and averaged over about 0.1 eV, is highest (0.71) at −0.70 eV. Within 1.5 eV of the Fermi level it is lowest (0.23) at +1.00 eV."]}, "run_times": {"this_property": ["Our DFT code, r²SCAN single point with density of states (10 atoms, 324 k-points, 1,792-point k-mesh for the density of states): 18 s on 16 vCPUs (AMD EPYC)."]}}